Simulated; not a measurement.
{"film": "amorphous Hf₂Si₂O₅N₂", "guest": "Cs", "method": "Plane-wave PAW DFT in our DFT code, at Γ, in fixed periodic cells with one added atom of the guest. Many starts were proposed by a learned potential, and r²SCAN found every structure here, with a cutoff of 330 eV, coarse grids and a held total spin. Energies are single points at those structures, with a free spin and the program's search for lower electronic states, in r²SCAN, r²SCAN+rVV10 and PBEsol at 570 eV, and in HSE06 and DD-PBE0 at 510 eV. (The cutoffs are smooth, and the program's warnings quote their upper ends, 10% higher.) Another method may prefer another site, spin or path than r²SCAN's. DD-PBE0 is PBE0 with 1/ε∞ of exact exchange, here 0.27. A full shell with a wide gap was tested for a magnetic state only in r²SCAN. There is no spin–orbit coupling, and no thermal or zero-point term. A cell's highest filled and lowest empty Kohn–Sham levels are given where they lie at the guest, shifted for its images, which can put them outside the gap.", "cells": "The film is modelled by 6 periodic cells, with no surface, which were chosen from 12 for a low energy, a wide gap and few dangling bonds. First the learned potential PET-MAD-S 1.6 quenched them from the melt at a median rate of about 70 K/ps, with springs to keep hot anions from pairing. r²SCAN, in an earlier build of our DFT code, then aged each by keeping whichever of over 100 local disturbances lowered it, and r²SCAN+rVV10 relaxed it to zero stress. This record uses 2 of them.", "check_against_measurements": "We found no measured energy of solution or charge level to check these against. Ten ions' bonds in silica, two silicate glasses and As₂Se₃ were a mean of 3.7% from those in X-ray absorption, and mostly too long, which missed our mark of 3%. The measured ions have compensating charges nearby, which these lack, and six are in a glass of another composition.", "known_errors": "Cells scatter by a median 0.14 eV, and in 10 trials another seed's first search moved the stablest energy by a mean of 0.15 eV (each about 6% of a typical one), and at worst by 0.65 eV. In cells four times as large, 9 energies at charge +1 moved by a mean of 0.02 eV (about 1%), 16 at +2 by 0.10 eV (2%), and 10 at higher charges by 0.25 eV (5%), and at worst by 0.53 eV. About a tenth of charged sites have a potential that is centred away from the guest, and can be further off. VASP's r²SCAN, at the same structures, differed from 21 energies of solution by a mean of 0.04 eV (1.5%). A search twice as hard found a site over 0.1 eV lower for 16 of 81 charges, and ended that much higher for 3. Real films have rarer and deeper sites, and other defects, than a few small cells do, and their density may differ.", "film_alone": {"atoms_in_a_cell": {"Hf": 20, "N": 20, "O": 50, "Si": 20}, "density_g_per_cm3": 6.31, "r²SCAN_permittivity_at_Γ_as_a_median_of_three_cells": {"static": 11.9, "optical": 3.76}, "gap_at_Γ_eV": {"r²SCAN": 3.48, "r²SCAN+rVV10": 3.44, "PBEsol": 3.03, "HSE06": 4.38, "DD-PBE0": 5.3}}, "definitions": "An energy of solution is that of moving one atom from its own crystal (bcc Cs, relaxed in each semilocal method on a dense mesh), or from the vacuum, to the lowest site found in a cell. Any electrons go to or from the middle of that method's gap. A real contact sets another Fermi level, and each eV higher adds the charge × 1 eV, so a negative energy needn't mean that the metal dissolves. A charge is the whole cell's, and needn't be the guest's oxidation state. Its images are corrected by Kumagai and Oba's scheme. Charges from 0 to +1 were tried. A learned potential relaxed over 100 starts in a cell, in its voids and its bonds, and at each charge r²SCAN relaxed the lowest few and some others. The guest replaces no atom, so a slow reaction with the film could end lower. A charge has values only if r²SCAN leaves no loose electron, hole or spin in the film in at least half of the cells, though the film's own bonds may take up or give a pair of electrons. A level under 0 or over the gap lies in a band. Two of the film's atoms count as bonded up to 0.33 Å over their covalent radii's sum, unless both are Si, Ge, B or P and they share two or more N, O or C neighbours. A bond is listed as broken or made only if their distance also changes by over 0.5 Å, and a metal's contacts with metals, Si or Ge aren't listed.", "stablest_charge_at_mid-gap": {"r²SCAN": "+1", "r²SCAN+rVV10": "+1", "PBEsol": "+1", "HSE06": "+1", "DD-PBE0": "+1"}, "its_mean_energy_of_solution_eV": {"from_its_crystal": {"r²SCAN": -1.66, "r²SCAN+rVV10": -2.13, "PBEsol": -1.63}, "from_the_free_atom": {"r²SCAN": -2.33, "r²SCAN+rVV10": -2.9, "PBEsol": -2.41, "HSE06": -2.04, "DD-PBE0": -2.11}}, "references'_moments_μB": {"the_free_atom": 1.0}, "methods_agree_on": {"the_sign_from_its_crystal": true, "the_sign_from_the_free_atom": true}, "by_charge": {"+1": {"mean_from_its_crystal_eV": {"r²SCAN": -1.66, "r²SCAN+rVV10": -2.13, "PBEsol": -1.63}, "mean_from_the_free_atom_eV": {"r²SCAN": -2.33, "r²SCAN+rVV10": -2.9, "PBEsol": -2.41, "HSE06": -2.04, "DD-PBE0": -2.11}, "r²SCAN_lowest_sites": {"cell 1": {"from_its_crystal_eV": -0.79, "charge_correction_in_that_eV": 0.18, "film's_bonds_changed": {"broken": {"Hf–O": 9, "Hf–N": 3, "Si–O": 1}, "made": {"Hf–O": 8, "Hf–N": 4, "Si–O": 1}}, "neighbours_Å": "O 2.70, O 2.76, O 2.93, O 2.97, O 3.04, O 3.17, O 3.23, O 3.25, N 3.25, O 3.53", "guest's_Bader_charge_e": 0.84, "cell's_moment_μB": 0, "atoms_within_3.6_Å_of_the_guest_xyz": "O -1.65 -0.53 -2.07; O 1.35 -1.06 2.16; O -1.14 -2.45 1.15; O 2.31 1.40 1.24; O 0.41 1.13 -2.79; O -0.85 2.85 1.11; Si -1.12 0.73 -2.94; O -1.54 -0.18 2.84; O 0.32 -2.80 -1.61; N 2.81 -0.79 -1.43; Si 2.57 0.01 2.08; O 0.44 1.69 3.06; Hf -0.35 -1.96 2.91"}, "cell 2": {"from_its_crystal_eV": -2.53, "charge_correction_in_that_eV": 0.26, "film's_bonds_changed": "none", "neighbours_Å": "O 2.93, O 3.13, O 3.24, O 3.25, N 3.29, N 3.40, O 3.49, N 3.70, Hf 3.92", "guest's_Bader_charge_e": 0.88, "cell's_moment_μB": 0, "atoms_within_3.6_Å_of_the_guest_xyz": "O 2.58 0.98 -1.00; O -0.10 -2.43 1.96; O 0.81 1.51 -2.75; O -0.96 -2.66 -1.60; N -1.77 0.82 -2.65; N -0.41 0.23 3.37; O -2.62 -1.96 1.20"}}}}, "charges_with_no_value": {"0": "In r²SCAN much of the spin lies in the film, away from the guest, in most or all of the cells."}, "doubts": ["Some of these results are doubtful; see the notes after them."], "notes_on_the_results": {"doubts": ["At charge +1 in cell 1, the film ends 0.26 eV lower in r²SCAN once the guest is taken out again, and that gain isn't counted."]}, "run_times": ["the guest's starting places, by geometry alone, 2 runs: 10 to 11 s each on 4 vCPUs (AMD EPYC 9755).", "relaxations with a learned potential, and not DFT, 8 runs (111 atoms): 5 to 34 s each on one shared H100.", "relaxations at each charge, in r²SCAN at the searches' cutoff, in our DFT code, 2 runs (111 atoms): 46 to 49 s each on one H100.", "single points in r²SCAN, then r²SCAN+rVV10, then PBEsol, with the search for lower states, in our DFT code, 4 runs (110 to 111 atoms): 100 to 216 s each on 8 vCPUs (AMD EPYC, AMD EPYC 9755).", "single points in HSE06, then DD-PBE0, with the search for lower states, in our DFT code, 2 runs (110 atoms): 17 to 23 s each on one H200.", "relaxations at each charge, in r²SCAN at the searches' cutoff, in our DFT code: 1 s on 4 vCPUs (AMD EPYC 9755).", "relaxations of the film with the guest taken out, in r²SCAN at the searches' cutoff, in our DFT code, 2 runs (110 atoms): 69 to 105 s each on 4 vCPUs (AMD EPYC 9755).", "single points in r²SCAN, with the search for lower states, in our DFT code (110 atoms): 118 s on 8 vCPUs (AMD EPYC 9755).", "single points in HSE06, then DD-PBE0, with the search for lower states, in our DFT code, 2 runs (111 atoms): 17 to 21 s each on one H100.", "the free atom in r²SCAN, in our DFT code (1 atoms): 30 s on 8 vCPUs (AMD EPYC).", "the free atom in r²SCAN+rVV10, in our DFT code (1 atoms): 37 s on 8 vCPUs (AMD EPYC).", "the free atom in PBEsol, in our DFT code (1 atoms): 22 s on 8 vCPUs (AMD EPYC).", "the free atom in HSE06, in our DFT code (1 atoms): 32 s on 8 vCPUs (AMD EPYC).", "the free atom in DD-PBE0, in our DFT code (1 atoms): 49 s on 8 vCPUs (AMD EPYC 9755).", "the guest's own crystal, relaxed in r²SCAN, in our DFT code (1 atoms): 26 s on 8 vCPUs (AMD EPYC).", "the guest's own crystal, relaxed in r²SCAN+rVV10, in our DFT code (1 atoms): 19 s on 8 vCPUs (AMD EPYC).", "the guest's own crystal, relaxed in PBEsol, in our DFT code (1 atoms): 12 s on 8 vCPUs (AMD EPYC)."]}